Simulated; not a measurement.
{"formula": "Sr2AlSnS5", "space_group": "Cmc2_1", "property": "band gap", "method": {"name": "HSE06, without phonons or spin–orbit coupling, but for the values that name the coupling", "program": "dft", "known_error": "In our tests HSE06 closed several narrow gaps, of up to 0.3 eV, and an optical one of 0.75 eV. A zero can also be false where the real crystal has a lower symmetry."}, "notes": ["The calculation keeps the crystal's symmetry, so it could miss a gap that needs orbitals or charges to order, or atoms to pair."], "values": {"band_gap_eV": 0.0, "band_gap_with_spin_orbit_eV": 0.0}, "structure": {"cell": {"a": 3.885, "b": 17.647, "c": 12.522}, "sites": [["Sr", "4a", 0, 0.1105, 0], ["Sr", "4a", 0, 0.1279, 0.3539], ["Al", "4a", 0, 0.4463, 0.2527], ["Sn", "4a", 0, 0.2089, 0.6456], ["S", "4a", 0, 0.0323, 0.6571], ["S", "4a", 0, 0.2846, 0.9997], ["S", "4a", 0, 0.322, 0.3016], ["S", "4a", 0, 0.3502, 0.6737], ["S", "4a", 0, 0.495, 0.9086]], "relaxed_in": "r²SCAN", "starting_structure": "a calculated one from the Alexandria database"}, "ground_state": {"method": "r²SCAN", "program": "dft", "energy_above_hull_meV_per_atom": 68, "band_gap_eV": 0.0, "band_gap_with_spin_orbit_eV": 0.0, "magnetic_order": "none"}, "notes_on_the_results": {"notes": ["When HSE06 is made self-consistent with spin–orbit coupling, there is still no gap."]}, "run_times": {"this_property": ["HSE06 single point with band energies (18 atoms, 60 k-points, bands at 9 k-points): 32 s on 32 vCPUs (AMD EPYC).", "r²SCAN+SOC single point with band energies (18 atoms, 80 k-points, with a search for the band edges over many further k-points): 40 s on 16 vCPUs (AMD EPYC).", "HSE06+SOC single point with band energies (18 atoms, 60 k-points, bands at 4 k-points): 7.3 min on 16 vCPUs (AMD EPYC).", "Together these used 2.4 vCPU-hours."]}}